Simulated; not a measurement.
{"formula": "TlBiMnBr6", "space_group": "P-31c", "property": "electric field gradients and quadrupole couplings", "method": {"name": "r²SCAN+U+rVV10 (U = 1.7 eV on Mn)", "program": "dft", "known_error": "In our tests on 74 crystals, none a known magnet or with a U, 83 quadrupole couplings lay typically 10% from the measured ones, but small ones can be far off, and in four salts with nearly degenerate d orbitals Fe's Mössbauer splittings were mostly 1.6 to 3 times too large."}, "notes": ["The gradients are for atoms at rest. Vzz is the tensor's principal value of largest size. A coupling is the size of eQVzz/h, for the isotope's tabulated quadrupole moment Q (Stone, IAEA, INDC(NDS)-0833, 2021, and for Bi arXiv:2503.19488). The gradients are calculated with harder PAW data than usual, which can change the gradients at elements other than Bi by about a tenth.", "Spin–orbit coupling is left out, which can move the gradients at and beside Tl and Bi. In our tests it moved some heavy elements' by next to nothing, and Bi's in Bi₂Se₃ by over half.", "The gradients are those of the magnetic state, whose order, uneven filling of the orbitals or slight distortion can give a site a gradient or an asymmetry that the structure's symmetry forbids. Where it makes a site's atoms differ, the largest is given. An NQR line leaves out the hyperfine field of that order, which would split it.", "The remaining notes are on the crystal's structure and ground state.", "In our tests on five chlorides and bromides, the gap in r²SCAN with a U was up to 1.5 eV too narrow.", "With spin–orbit coupling a gap in r²SCAN+U+rVV10 is usually too narrow, so it needn't be nearer the real one than the gap without.", "r²SCAN+U+rVV10 can choose the wrong magnetic order, or give one to a crystal that really has none."], "caution": "The crystal's structure or ground state is in some doubt; see the notes after the results.", "structure": {"cell": {"a": 7.189, "c": 13.855}, "sites": [["Tl", "2b", 0, 0, 0], ["Bi", "2c", "1/3", "2/3", 0.25], ["Mn", "2d", "2/3", "1/3", 0.25], ["Br", "12i", 0.0178, 0.3805, 0.634]], "relaxed_in": "r²SCAN+U+rVV10 (U = 1.7 eV on Mn)", "starting_structure": "a calculated one from the Alexandria database"}, "values": {"sites": {"Tl": {"Vzz_1e21_V_per_m2": -0.93, "asymmetry": 0.0}, "Bi": {"Vzz_1e21_V_per_m2": 0.64, "asymmetry": 0.0, "Vzz_axis": "along c", "isotope": "209Bi", "quadrupole_coupling_size_MHz": 6.54, "highest_NQR_line_MHz": 1.09}, "Mn": {"Vzz_1e21_V_per_m2": -0.32, "asymmetry": 0.0, "isotope": "55Mn", "quadrupole_coupling_size_MHz": 2.56, "highest_NQR_line_MHz": 0.769}, "Br": {"Vzz_1e21_V_per_m2": -18.6, "asymmetry": 0.77, "isotope": "79Br", "quadrupole_coupling_size_MHz": 139, "highest_NQR_line_MHz": 75.9}}}, "ground_state": {"method": "r²SCAN+U+rVV10", "program": "dft", "energy_above_hull_meV_per_atom": 32, "magnetic_order": "antiferromagnetic", "kind_of_order_is_decided_in_this_method": false}, "notes_on_the_results": {"notes": ["By Löwdin's projections, Bi's p orbital along the axis of Vzz holds 0.66 electrons, and the two across it 0.67 each on average. These counts move charge from anions to cations, so they compare only between sites with like neighbours, and to about 0.03 electron. In our tests an imbalance of under 0.2 electron followed the gradient poorly.", "The remaining notes are on the crystal's structure and ground state.", "The magnetic order is undecided, since the lowest states are too close to rank with confidence. The spins lie 7.2 Å or more apart and hardly couple, so they would be paramagnetic at all but the lowest temperatures.", "The gap depends on the order: in r²SCAN+U+rVV10 and on the same k-points, another state, with a net moment of 5.0 μB per formula unit, has a gap that is 0.17 eV narrower."]}, "run_times": {"this_property": ["r²SCAN+U+rVV10 single point with electric field gradients (18 atoms, 75 k-points, spin-polarised, 800 eV cutoff): 2.7 min on 16 vCPUs (Intel Xeon).", "r²SCAN+U+rVV10 single point (18 atoms, 75 k-points, spin-polarised): 66 s on 16 vCPUs (Intel Xeon).", "Together these used 61 vCPU-minutes."]}}